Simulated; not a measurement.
{"step": "SiCl2CH2CHCH2* → CH2CHCH2* + SiCl2*", "face": "PtSi(011)", "about": "Part of a network of reactions for the thermal atomic layer deposition of PtSi on itself. The slab was cut from the crystal at rev-vdW-DF2's lattice (a = 5.657, b = 3.626, c = 5.967 Å), and is 8.2 Å thick, with its lowest 50% of atoms held and Si outermost. In rev-vdW-DF2 it had the lowest surface energy of 37 endings of 9 low-index faces that aren't polar, each in its smallest cell, at chemical potentials midway between those of the film's equilibria with its two neighbouring solids. In rev-vdW-DF2's tests of this slab with Cl, CO and an adatom, a finer k-mesh than the energies' moved an energy of adsorption by up to 0.02 eV (1.4%), and more held layers by 0.11 eV (9.7%), where the percentages are of those energies' mean size.", "method": "Plane-wave PAW DFT in our DFT code. rev-vdW-DF2 made the structures and vibrations, from starts that learned potentials proposed, and r²SCAN+rVV10, optB88-vdW and RPBE are single points on those structures. optB88-vdW is close kin to rev-vdW-DF2, so their agreement shows little, and RPBE has no dispersion, so it binds large fragments too weakly. A star marks what is adsorbed. Each fragment is alone in its cell on a clean face, where a film that grows is crowded and rough. Energies are electronic, with no zero-point energy unless they say so. The slab is Pt48Si48, with its lowest 48 atoms held, in a cell of 1.58 nm² by 25 Å, with a dipole correction. Its k-mesh is 2×2 shifted for structures and 2×2 shifted for energies, which are extrapolated from a Gaussian smearing of 0.2 eV. Each energy had a search for lower electronic states. rev-vdW-DF2's also tested for a magnet, and the other methods have spin only where it found one. Wavenumbers are with the slab held still, so by the reduced mass the stretch of a bond to one of its atoms is too low, by up to about half where that atom is much the lighter. Reactants and products are each at their lowest found, and apart, from runs that aren't among those timed here. Atoms count as bonded within 1.22 times the sum of their covalent radii plus 0.1 Å, and hollows of different stacking aren't told apart.", "search": "The learned potential PET-MAD began 18 scans and 40 guesses with the bonds half made, and refined the lowest, which it also tried at 24 other places. Another learned potential climbed from 32 copies of the lowest tops. DFT tried 3 of the lowest paths, and a lower one may exist. Moves between sites and conformers are taken to be faster than the step. One calculator jumped between all these structures, which is the likely cause of any warning on its trajectory's energy.", "known_errors": ["Against 15 barriers of small molecules on Ru, Rh, Ir and NiAl, derived from measurements (three are those of functionals that match molecular beams, one of them RPBE), the mean absolute error was 0.41 eV (46% of the mean size) in rev-vdW-DF2, 0.50 (55%) in r²SCAN+rVV10, 0.35 (39%) in optB88-vdW and 0.16 (18%) in RPBE. On average rev-vdW-DF2 put the 7 from the gas 0.56 eV (77%) too low, the 5 splittings on the surface 0.29 eV (31%) too low and the 3 recombinations 0.28 eV (22%) too high. In rev-vdW-DF2, 29 differences between them of over 0.2 eV (0.87 on average) were 58% off, and 86% had the right sign. So rev-vdW-DF2 missed our pass mark (0.2 eV and 25%, with differences under 50% off and 85% right in sign). RPBE met it. Trends between faces are barely tested. No measured case had a halogen, a precursor or a large ligand, or was on Mo or a silicide.", "A random 162 steps were searched again on PET-MAD alone, about three times as hard and from another seed. In rev-vdW-DF2 its top was over 0.1 eV lower (about 14% of a typical barrier) in 24, and that much higher in 11. Only 10 of the lower ones were converged saddles that lead to the products, and those were at most 0.5 eV lower.", "As a test of the program alone, VASP made r²SCAN+rVV10 single points on the same structures for 1099 steps of smaller fragments without spin. Its barriers differed from our DFT code's by a mean 0.004 eV (0.6% of their mean size), and by at most 0.03."], "outcome": "The top is a saddle that was converged on DFT's forces, with a negative curvature along its mode. DFT relaxations from its two sides gave the structures before and after it. Those could stop at 0.05 eV/Å, so either may be a shelf and no true minimum.", "top_above_the_reactants_eV": {"rev-vdW-DF2": 1.25, "r²SCAN+rVV10": 1.33, "optB88-vdW": 1.17, "RPBE": 0.95, "range": "0.38 eV, 32% of their mean size (0.16 eV without RPBE)"}, "reaction_energy_eV": {"rev-vdW-DF2": 0.25, "r²SCAN+rVV10": 0.31, "optB88-vdW": 0.28, "RPBE": 0.17, "range": "0.14 eV, 55% of their mean size (0.06 eV without RPBE)", "signs": "agree"}, "rates": {"about": "By transition-state theory, at kT/h over the highest in free energy of the top and the two sides, with no tunnelling, diffusion or count of equivalent paths. Where two fragments meet, a constant is per site, and is to be multiplied by both coverages. The adsorbate's atoms vibrate harmonically on a rigid slab, with imaginary modes and those under 50 cm⁻¹ raised to that, which understates the entropy of what is loosely bound.", "°C": [200, 300, 400], "forward": {"rev-vdW-DF2_zero_point_change_to_the_top_eV": -0.03, "rev-vdW-DF2_prefactor_over_the_top_at_300_°C_per_s": "1.5e+14", "log10_rate_constant_per_s": {"rev-vdW-DF2": [1.0, 3.4, 5.1], "r²SCAN+rVV10": [0.1, 2.7, 4.4], "optB88-vdW": [1.9, 4.1, 5.7], "RPBE": [4.2, 6.0, 7.3], "range": [4.1, 3.3, 2.9], "range_without_RPBE": [1.8, 1.4, 1.3]}}, "backward": {"rev-vdW-DF2_zero_point_change_to_the_top_eV": 0.0, "rev-vdW-DF2_prefactor_over_the_top_at_300_°C_per_s": "4.4e+13", "log10_rate_constant_per_s": {"rev-vdW-DF2": [2.9, 4.8, 6.2], "r²SCAN+rVV10": [2.6, 4.6, 6.0], "optB88-vdW": [4.1, 5.8, 7.0], "RPBE": [5.2, 6.7, 7.8], "range": [2.6, 2.1, 1.8], "range_without_RPBE": [1.5, 1.2, 1.0]}}}, "in_rev-vdW-DF2": {"apart": {"SiCl2CH2CHCH2*": "C to 1 Si (×2); Si to 1 Pt; Cl to 1 Si", "CH2CHCH2*": "C to 1 Si (×2); C to 1 Pt", "SiCl2*": "Si to 2 Pt and 1 Si"}, "along_the_path": {"before": {"eV_against_the_top_on_the_structures_mesh": -0.67, "parting_C6–Si9_Å": 1.94, "bonded": "C to 1 Si; Si to 1 Si"}, "top": {"eV_against_the_top_on_the_structures_mesh": 0.0, "parting_C6–Si9_Å": 2.71, "bonded": "C to 1 Si; Si to 1 Si"}, "after": {"eV_against_the_top_on_the_structures_mesh": -0.57, "parting_C6–Si9_Å": 3.76, "bonded": "C to 1 Si; Si to 1 Pt and 1 Si"}}, "at_the_top": {"bonds_to_the_slab_Å": {"C1–Si(s)": [1.93], "Si9–Si(s)": [2.28]}, "own_bonds_Å": {"C1–C4": 1.48, "C4–C6": 1.35, "Si9–Cl10": 2.05, "Si9–Cl11": 2.06}, "bader_charge_e": -0.69, "bader_charges_e": {"C1": -0.61, "C4": -0.01, "C6": -0.13, "Si9": 1.3, "Cl10": -0.73, "Cl11": -0.72}, "work_function_eV": {"clean": 5.07, "with_it": 4.61}, "largest_move_of_a_slab_atom_Å": 0.18, "wavenumbers_cm-1": "181i 29 48 62 97 109 114 125 144 170 240 263 382 510 532 549 703 746 873 918 992 1016 1078 1179 1277 1365 1404 1562 2930 2998 3030 3040 3119", "structure_Å": "C1 0.00 0.00 1.85; H2 0.61 0.87 2.15; H3 -1.06 0.23 2.02; C4 0.44 -1.22 2.57; H5 1.52 -1.38 2.62; C6 -0.39 -2.12 3.14; H7 0.02 -2.88 3.81; H8 -1.47 -1.97 3.16; Si9 -0.46 -4.49 1.81; Cl10 1.38 -5.09 2.50; Cl11 -1.90 -5.17 3.12; Si(s) 0.30 -0.13 -0.05; Si(s) -0.90 -3.45 -0.17"}}, "run_times": ["a search for a fragment's poses with the learned potential PET-MAD (107 atoms): 1,170 s on 16 vCPUs (Intel Xeon).", "a search for a step's saddles with the learned potential PET-MAD (107 atoms): 2,336 s on 16 vCPUs (AMD EPYC).", "rev-vdW-DF2 search for a saddle and its ends in our DFT code, with the learned potential PET-MAD choosing the steps (107 atoms): 868 s on 16 vCPUs (AMD EPYC).", "rev-vdW-DF2 relaxation of a slab in our DFT code (96 atoms): 43 s on 16 vCPUs (AMD EPYC).", "rev-vdW-DF2 single point on a slab in our DFT code, with a search for lower electronic states, 3 runs (96 to 107 atoms): 25 to 296 s each on 16 vCPUs (AMD EPYC).", "r²SCAN+rVV10 single point on a slab in our DFT code, with a search for lower electronic states, 2 runs (96 to 107 atoms): 137 to 314 s each on 16 vCPUs (AMD EPYC).", "optB88-vdW single point on a slab in our DFT code, with a search for lower electronic states, 2 runs (96 to 107 atoms): 42 to 75 s each on 16 vCPUs (AMD EPYC, Intel Xeon).", "RPBE single point on a slab in our DFT code, with a search for lower electronic states, 2 runs (96 to 107 atoms): 25 to 35 s each on 16 vCPUs (AMD EPYC).", "searches for saddles and their ends with a learned potential, and not DFT (107 atoms): 7 s on one shared H100.", "rev-vdW-DF2 force constants of an adsorbate by finite differences in our DFT code, 2 runs (107 atoms): 520 to 1,073 s each on 16 vCPUs (AMD EPYC, Intel Xeon)."]}